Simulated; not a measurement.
{"formula": "Y4InTe3", "space_group": "Cmmm", "property": "orbital make-up of the electronic states", "method": {"name": "r²SCAN+rVV10, with Löwdin's projections of the states", "program": "our DFT code", "known_error": "In our tests on 61 crystals, our DFT code and VASP agreed within 0.05 eV on a centre and 1 point on a share nine times in ten, but another choice of orbitals often changes a share by 10 to 60% of itself, and typically moves a centre by 0.1 eV, or by 0.3 for an early metal's d and 0.7 for a metal's p."}, "notes": ["Our DFT code projects the states on free atoms' orbitals, made orthogonal by Löwdin's method, and our own script averages over energy, so counts and shares are approximate.", "A shell's centre is the mean energy of the middle 80% of its filled states, over all its element's atoms, and its marks are the means around their 10% and 90% points. Its count includes its share of the bonds, so a formally empty shell has one too.", "Energies are from the Fermi level, and states are counted down to −17 eV. A shell may have gaps between its marks, so its centre is a mean and needn't be a level. Weight in a distant band can pull a mark far out, and the centre too.", "Densities of states are of both spins, and are converged to about 5%, except beside narrow peaks and in dips. Those at the Fermi level are averaged over about 0.1 eV, so beside a steep edge they take in its tail.", "The rest of the states lies in shells that aren't named, such as most elements' outer s, or in no orbital, as between the atoms. Most metals' empty p shells aren't projected on, so their neighbours' counts and shares take in part of that weight.", "The d shell of Y is wide enough to take in part of the neighbours' states, so its weight in the filled states and at the Fermi level can be too high.", "These states are calculated without spin–orbit coupling, which would split In 5p and Te 5p."], "structure": {"cell": {"a": 8.8, "b": 12.348, "c": 4.325}, "sites": [["Y", "4g", 0.2607, 0, 0], ["Y", "4j", 0, 0.2583, 0.5], ["In", "2c", 0.5, 0, 0.5], ["Te", "2d", 0, 0, 0.5], ["Te", "4e", 0.25, 0.25, 0]], "relaxed_in": "r²SCAN+rVV10", "starting_structure": "a calculated one from the Alexandria database"}, "values": {"filled_shells": {"Y 4d": {"electrons_per_atom": 2.1, "centre_eV": -2.86, "lower_mark_eV": null, "upper_mark_eV": -0.5}, "In 5s": {"electrons_per_atom": 1.2, "centre_eV": -5.61, "lower_mark_eV": -6.4, "upper_mark_eV": -4.2}, "In 5p": {"electrons_per_atom": 2.6, "centre_eV": -1.31, "lower_mark_eV": -3.9, "upper_mark_eV": -0.6}, "Te 5s": {"electrons_per_atom": 1.6, "centre_eV": -12.64, "lower_mark_eV": -13.0, "upper_mark_eV": -12.2}, "Te 5p": {"electrons_per_atom": 4.5, "centre_eV": -4.29, "lower_mark_eV": -5.5, "upper_mark_eV": -3.3}}, "states_at_the_fermi_level_per_eV_per_atom": 0.39, "mean_states_per_eV_per_atom_in_ranges_from_the_fermi_level": {"−1.5 to 0 eV": 0.51, "−0.3 to 0 eV": 0.33, "0 to 0.3 eV": 0.39, "0 to 1.5 eV": 0.63}, "shares_at_the_fermi_level_percent": {"Y 4d": 75, "In 5p": 12, "Te 5p": 7, "the rest": 6}, "states_at_the_fermi_level_per_eV_per_atom_of_its_element": {"Y 4d": 0.59, "In 5s": 0.003, "In 5p": 0.39, "Te 5s": 0.004, "Te 5p": 0.071}}, "ground_state": {"method": "r²SCAN+rVV10", "program": "our DFT code", "energy_above_hull_meV_per_atom": 19, "magnetic_order": "none"}, "notes_on_the_results": {"notes": ["Part of Y 4d lies far down, among the s bands, which pull its lower mark down to −8.1 eV, so that isn't given as a value.", "Within 1.5 eV of the Fermi level the density of states, per eV and atom and averaged over about 0.1 eV, is highest (1.05) at the upper end of that range. Within 1.5 eV of the Fermi level it is lowest (0.25) at −0.35 eV."]}, "run_times": {"this_property": ["Our DFT code, r²SCAN+rVV10 single point with density of states (8 atoms, 200 k-points, 1,215-point k-mesh for the density of states): 25 s on 16 vCPUs (AMD EPYC)."]}}